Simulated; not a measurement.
{"formula": "HgTe", "space_group": "P3_221", "property": "point defect", "of": {"defect": "In on Hg's site"}, "method": {"name": "r²SCAN+rVV10 supercell at one k-point, searched from several starting structures in PBEsol, corrected for its size, and set against HSE06's band edges", "program": "VASP 6.6.1, with our DFT code for the band edges and the permittivity, and pydefect 0.10.1 for the correction", "known_error": "Twenty donors' levels were 0.15 eV from measured ones on average, but the seven deeper than 0.1 eV were 0.4 off and the worst 1.4; formation energies were 0.5 eV off for Schottky and Frenkel pairs, nearly all in halides, and a like calculation of neutral oxygen vacancies was 0.8 eV off."}, "notes": ["Charges from +1 to −1 were calculated, in a supercell of 54 atoms whose images lie 13.0 Å apart. There, at one mean-value k-point, away from Γ, VASP relaxed nine defect structures with PBEsol, and then, with r²SCAN+rVV10, the best at each charge that the defect held. A relaxation stops, often at its first step in the second functional, once it is predicted to gain under 4 meV more in the first or 8 meV in the second, and that gain is counted. One that runs out of steps may have up to 50 meV left. The size correction (after Kumagai and Oba) uses a static permittivity of 28 to 42 by axis.", "The remaining notes are on the crystal's structure and ground state.", "Without spin–orbit coupling, a narrow gap in r²SCAN+rVV10 of a compound of Sb, Te, Hg or Tl can be too wide as well as too narrow."], "caution": "Some of these results are doubtful; see the notes after them.", "structure": {"cell": {"a": 4.558, "c": 10.284}, "sites": [["Hg", "3a", 0.3374, 0, "2/3"], ["Te", "3b", 0.4695, 0, "1/6"]], "relaxed_in": "r²SCAN+rVV10", "starting_structure": "a calculated one from the Materials Project"}, "values": {"host_band_gap_eV": 0.95, "stable_charges": [1, -1], "further_charges_may_be_stable": true, "transition_levels": [{"charges": "+1/-1", "above_valence_band_eV": 0.93, "below_conduction_band_eV": 0.03}], "formation_energy_with_fermi_level_at_valence_band_top_eV": {"+1": -0.07, "-1": 1.78}, "formation_energy_with_fermi_level_in_mid_gap_eV": 0.4, "growth_for_these_energies": {"favours_the_defect": "most", "chemical_potentials_from_elements_at_0_K_eV": {"In": -0.78, "Hg": 0.0}, "in_equilibrium_with": ["elemental Hg", "solid Hg₅In₂Te₈ from the Materials Project"]}}, "ground_state": {"method": "r²SCAN+rVV10", "program": "our DFT code", "energy_above_hull_meV_per_atom": 9, "magnetic_order": "none"}, "notes_on_the_results": {"notes": ["Aligned by the mean electrostatic potential, HSE06's valence-band top lies 0.18 eV below r²SCAN+rVV10's, and its conduction-band bottom 0.11 eV above r²SCAN+rVV10's, whose gap is 0.66 eV with the supercell's settings. These values leave out spin–orbit coupling, which narrows the ground state's gap by 0.04 eV. Unless it is said below, a deep level stays put while those edges move, so its depth changes by that edge's shift.", "The level (+1/−1) takes more than one electron at once, but there the charge 0 lies 0.03 eV higher by a hydrogen-like estimate, so near that a negative U isn't shown.", "At a charge of +1, it has 4 Te at 2.81 to 2.91 Å, where Hg had 4 Te at 2.73 to 3.19 Å, and lies 0.4 Å off the site. At a charge of −1, it has 6 Te at 2.99 to 3.55 Å, where Hg had 5 Te at 2.73 to 3.63 Å.", "With the Fermi level less than 0.07 eV above the valence-band top its energy is below zero, so it would form until it had pushed the Fermi level back.", "The level (+1/−1) lies so near the conduction-band bottom that the charge −1 may not be stable. Only the nearest neighbours are listed, so longer bonds may be left out.", "The remaining notes are on the crystal's structure and ground state.", "The crystal lies 9 meV per atom above another structure of this formula, a measured one (COD 1537778) in space group F-43m."]}, "run_times": {"this_property": ["Our DFT code, r²SCAN single point, 2 runs (6 atoms): 9 s (75 k-points) and 18 s (243 k-points) on 4 vCPUs (Intel Xeon Platinum 8488C).", "Our DFT code, r²SCAN single point with band energies, 3 runs (6 atoms, 144 k-points): from 12 s (bands at 18 k-points) to 29 s (bands at 113 k-points) on 4 vCPUs, summing to 59 s.", "Our DFT code, HSE06 single point with band energies (6 atoms, 108 k-points, bands at 4 k-points): 56 s on 16 vCPUs (AMD EPYC).", "Our DFT code, r²SCAN DFPT Γ-point phonons, permittivity and Born charges with their ground state (6 atoms, 144 k-points, 576-point k-mesh for the density and further k-points of its own for the field's response): 76 s on 16 vCPUs (AMD EPYC).", "pydefect, finite-size charge corrections, 8 runs: 2 to 3 s each on 4 vCPUs (AMD EPYC), summing to 19 s.", "Its runs, timed or not, include those on the perfect crystal, and any on an element, but not those behind its hull of competing phases."]}}